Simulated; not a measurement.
{"formula": "RaMn2F6", "space_group": "P-31m", "property": "relaxed structure and formation energy", "method": {"name": "r²SCAN+U (U = 1.7 eV on Mn)", "program": "dft", "known_error": "On oxides and halides with a U in our tests, it missed measured formation enthalpies by 0.03 eV per atom and volumes by 1% on average."}, "notes": ["DFT took every step of the relaxation. No distortion of lower symmetry was looked for, except any that an order of spins or orbitals brings, so the crystal may be unstable against one.", "The values with spin–orbit coupling rest on a further run, with no atom moved and the spins started along c. All the others leave it out.", "The hull is built from a list of measured and predicted phases of these elements, in the same method. Most of those were relaxed by a learned potential and then loosely by DFT, which in a few left the potential's cell as it was.", "The energies of the metals with a U, and of O₂, F₂ and Cl₂, each have a shift that is fitted to measured formation enthalpies.", "In our tests on fluorides of Cr and Co, the method favoured the metal's higher valence by about 0.2 eV per metal atom, which bears on the energy above the hull.", "The formation energy is relative to bcc Ra, Mn's fitted energy and F₂'s fitted energy.", "Our list of phases has no other structure of this formula, so none was compared.", "Nearly all the compounds of Ra from which the hull is built are copies of like elements' compounds, so a missing competing phase is likelier than usual.", "Radium has no stable isotope, so this crystal is radioactive.", "In our tests on five chlorides and bromides, the gap in r²SCAN with a U was up to 1.5 eV too narrow. We have tested no fluoride, whose gap may be several eV too narrow.", "r²SCAN+U can choose the wrong magnetic order, or give one to a crystal that really has none."], "caution": "Some of these results are doubtful; see the notes after them.", "structure": {"cell": {"a": 5.629, "c": 5.697}, "sites": [["Ra", "1a", 0, 0, 0], ["Mn", "2d", "1/3", "2/3", 0.5], ["F", "6k", 0.3783, 0, 0.2933]], "relaxed_in": "r²SCAN+U (U = 1.7 eV on Mn)", "before_relaxation": {"source": "a guess, made by putting other elements into another crystal's structure, with its cell estimated from like compounds, by learned potentials and a fit to DFT's volumes", "space_group": "P-31m", "cell": {"a": 5.633, "c": 5.606}, "sites": [["Ra", "1a", 0, 0, 0], ["Mn", "2d", "1/3", "2/3", 0.5], ["F", "6k", 0.3721, 0, 0.288]]}}, "values": {"formation_energy_eV_per_atom": -3.318, "energy_above_hull_meV_per_atom": 29, "band_gap_eV": 3.17, "gap_is_direct": false, "least_direct_gap_eV": 3.35, "density_g_per_cm3": 4.78, "volume_Å3_per_atom": 17.37, "magnetic_order": "ferromagnetic", "kind_of_order_is_decided_in_this_method": false, "net_moment_μB_per_formula_unit": 10.0, "formation_energy_with_spin_orbit_eV_per_atom": -3.317, "band_gap_with_spin_orbit_eV": 3.18, "dimensions_of_bonding": 3, "is_polar": false, "nearest_neighbours_Å": {"Mn–F": 2.12, "Ra–F": 2.71}, "neighbours": {"Ra": "6 F at 2.71 Å [RaF₆ octahedron, angles 86 to 94°]", "Mn": "6 F at 2.12 Å [MnF₆ octahedron, angles 80 to 97°]", "F": "2 Mn at 2.12 Å (100° apart) and 1 Ra at 2.71 Å"}, "shortest_distances_of_other_pairs_Å": {"Mn–Mn": 3.25}, "lowest_mixture_of_other_formulas": [{"formula": "Ra2Mn7F18", "space_group": "P-1", "share_of_atoms": 0.6, "formation_energy_eV_per_atom": -3.22, "structure_is_by_analogy": true}, {"formula": "RaMnF4", "space_group": "Cmc2_1", "share_of_atoms": 0.4, "formation_energy_eV_per_atom": -3.538, "structure_is_by_analogy": true}], "energy_above_that_mixture_meV_per_atom": 29}, "notes_on_the_results": {"notes": ["Through its 6 F, Ra shares corners with 12 Mn. Through its 6 F, Mn shares edges with 3 Mn, and corners with 6 Ra.", "The relaxed crystal is itself among the listed phases, one built by analogy with a form of BaMn₂F₆.", "The magnetic order is undecided, since the lowest states are too close to rank with confidence.", "The gap depends on the order: in r²SCAN+U and on the same k-points, another state, with opposed spins and no net moment, has a gap that is 0.24 eV wider.", "Occupations of the d shells' natural orbitals, out of 1 for each spin, with U = 1.7 eV on Mn: Mn, majority 1.00 × 5 and minority 0.07 × 2, 0.03 × 2, 0.02.", "The band gap is indirect, from a point near k = (0.67, −0.33, 0.13) to Γ. Both edges of the gap belong to the majority spin. The least direct gap within one spin lies at Γ. Here k is in the reciprocal axes of the conventional cell."]}, "run_times": {"relaxation_and_ground_state": ["r²SCAN+U single point, 11 runs (spin-polarised): from 11 s (9 atoms, 4×4×4 k-mesh) to 61 s (9 atoms, 384 k-points) on 4 vCPUs, summing to 5.0 min.", "r²SCAN+U single point, 3 runs (spin-polarised): from 19 s (36 atoms, 16 k-points, light settings) to 2.2 min (36 atoms, 96 k-points) on 16 vCPUs (Intel Xeon), summing to 2.9 min.", "r²SCAN+U relaxation (9 atoms, 4×4×4 k-mesh, spin-polarised, 7 steps): 85 s on 4 vCPUs (Intel Xeon).", "r²SCAN+U single point with band energies (9 atoms, 384 k-points, bands at 71 k-points, spin-polarised): 28 s on 16 vCPUs (Intel Xeon).", "r²SCAN+U single point with band energies, 2 runs (9 atoms, spin-polarised): 26 s (4×4×4 k-mesh, bands at 12 k-points) and 42 s (384 k-points, bands at 10 k-points) on 4 vCPUs.", "r²SCAN+U+SOC single point with band energies (9 atoms, 4×4×4 k-mesh, bands at 12 k-points): 3.7 min on 4 vCPUs (Intel Xeon).", "Together these used 99 vCPU-minutes."]}}